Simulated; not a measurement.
{"material": "an amorphous solid of 31.2% In₂O₃, 31.2% Ga₂O₃, 37.5% ZnO by moles", "nominal_atomic_percent": {"Ga": 16.13, "In": 16.13, "O": 58.06, "Zn": 9.68}, "how_its_cells_were_made": "The learned potential PET-MAD-S 1.6 cooled 6 melts of about 99 atoms (starting temperature 3100 to 3700 K) at 68 to 82 K/ps, with its pressure corrected to DFT's, to 45% of their starting temperature, and then to 300 K in a few ps. VASP, in r²SCAN+rVV10 without spin, then relaxed each glass's atoms and volume at 0 K. Springs kept the hot anions from pairing. So fast a quench leaves more disorder than a real glass has, and the composition may really crystallise or unmix.", "cell": "Number 4 of 6. One cell's values scatter about the glass's.", "atoms_in_the_cell": {"Ga": 16, "In": 16, "O": 58, "Zn": 10}, "structure": {"method": "A learned potential's quench, last relaxed in r²SCAN+rVV10 by our DFT code.", "cubic_cell_side_angstrom": 10.765, "positions_angstrom": {"Ga": [[0.05, 9.85, 9.66], [4.81, 10.06, 4.2], [3.97, 1.37, 1.65], [9.52, 6.8, 4.38], [1.85, 3.17, 2.97], [3.49, 0.97, 9.4], [4.27, 7.24, 6.92], [5.4, 6.81, 9.99], [4.26, 7.59, 1.84], [10.23, 9.82, 4.16], [2.91, 5.58, 9.04], [7.85, 8.63, 9.01], [1.61, 2.81, 7.77], [9.45, 2.11, 9.89], [7.01, 5.96, 2.21], [7.34, 8.45, 5.67]], "In": [[9.66, 2.19, 3.98], [9.65, 8.12, 1.35], [1.78, 7.61, 4.48], [1.49, 6.17, 1.63], [5.04, 3.82, 7.53], [3.15, 1.8, 5.1], [9.06, 0.09, 7.03], [5.35, 10.3, 7.46], [4.54, 4.29, 0.76], [10.51, 5.46, 9.35], [7.49, 4.55, 4.86], [0.59, 0.57, 1.51], [4.11, 4.86, 4.37], [9.53, 4.43, 1.55], [7.27, 2.19, 1.63], [2.06, 10.01, 6.76]], "O": [[6.63, 10.03, 4.66], [3.39, 10.08, 8.49], [4.7, 5.59, 6.28], [10.39, 3.63, 10.39], [0.17, 7.37, 3.0], [7.46, 2.55, 3.91], [9.4, 6.55, 8.09], [6.01, 5.35, 3.66], [6.76, 0.13, 1.75], [1.14, 9.56, 4.84], [2.94, 4.11, 7.87], [2.7, 7.97, 6.33], [0.23, 9.57, 7.82], [0.69, 4.41, 2.36], [7.7, 2.23, 10.27], [2.72, 7.56, 0.88], [6.65, 10.11, 9.21], [10.31, 6.23, 0.58], [8.91, 8.56, 4.48], [4.97, 4.92, 9.51], [3.96, 7.15, 8.76], [0.93, 1.62, 3.55], [1.93, 1.9, 9.34], [5.67, 8.4, 6.62], [0.23, 6.54, 5.57], [3.07, 6.49, 3.31], [9.43, 2.29, 1.91], [5.28, 2.42, 0.94], [9.51, 0.47, 5.09], [4.0, 0.78, 3.38], [4.87, 1.76, 8.44], [1.81, 1.39, 6.61], [0.22, 4.02, 7.62], [3.99, 0.18, 0.23], [8.29, 8.99, 7.23], [6.99, 0.87, 6.96], [7.47, 4.42, 1.24], [1.35, 6.57, 8.76], [6.96, 7.04, 9.09], [7.84, 6.6, 5.63], [9.58, 3.8, 5.29], [2.18, 1.98, 1.34], [2.52, 4.85, 0.02], [3.62, 3.7, 2.65], [5.34, 6.16, 1.17], [9.5, 1.78, 8.06], [7.25, 4.14, 7.05], [4.98, 8.65, 3.1], [10.31, 0.67, 10.47], [5.01, 8.42, 0.16], [4.0, 10.61, 5.79], [1.34, 9.68, 0.15], [7.67, 7.71, 1.9], [8.74, 5.53, 3.29], [2.17, 3.79, 4.85], [4.92, 2.86, 5.54], [10.03, 9.99, 2.35], [9.31, 8.83, 10.13]], "Zn": [[9.11, 3.41, 7.15], [0.21, 7.48, 7.39], [7.08, 9.33, 2.8], [1.54, 3.19, 10.73], [6.51, 1.6, 5.26], [3.09, 8.96, 10.29], [5.88, 10.13, 0.26], [0.61, 4.61, 5.73], [7.65, 6.04, 7.54], [6.77, 1.46, 8.89]]}}, "density": {"method": "The volume that VASP's r²SCAN+rVV10 gave after the learned potential's quench.", "known_error": "It was 4% from the measured density (root mean square) in 45 oxide glasses and dense films.", "g_per_cm3": 6.04}, "thermal_conductivity": {"method": "Calculated by the harmonic theory of Allen and Feldman, in r²SCAN+rVV10 without spin, by our plane-wave PAW DFT code. That relaxed the cell's atoms again at its volume, to 0.003 eV/Å, and found its force constants by perturbation theory, at 500 eV and Γ. They were interpolated to 4×4×4 wavevectors, with the long-ranged forces of the Born charges. A mode's diffusivity sums its couplings to the others by the heat flux, and we gave that sum's delta function a Gaussian's standard deviation of 0.99 meV, which is four spacings of the lower half of the modes. The modes have Bose–Einstein statistics, and the structure is frozen at every temperature. Anharmonicity, the long free paths of sound waves, any electrons' heat and a film's interfaces are left out.", "known_error": "It usually reads low, and it failed its check on films. For about 55 bulk oxide glasses at room temperature, it gave a median 0.8 of the measured value, and 0.65 to 1.1 for eight in ten. About a quarter of those were measured as diffusivities, which we multiplied by our own heat capacities. For 19 oxide and nitride films the median was 0.8 too, but that range was 0.5 to 1.6, and it predicted the changes between one laboratory's films no better than assuming none. In–Zn and In–Ga–Zn oxides read 0.45 to 0.75, and no oxide of Hf or Zr could be checked. Other temperatures are nearly unchecked, and the cold values can be much lower still, as Si₃N₄'s was at 100 K.", "at_300_k_w_per_m_k": 0.792, "along_x_y_and_z_at_300_k_w_per_m_k": [0.792, 0.805, 0.778], "by_temperature_w_per_m_k": {"100 K": 0.46, "150 K": 0.597, "200 K": 0.688, "250 K": 0.75, "300 K": 0.792, "400 K": 0.843, "500 K": 0.871, "600 K": 0.887}}, "dielectric_response": {"method": "Perturbation theory in r²SCAN+rVV10 by our DFT code, on a shifted 2×2×2 mesh, with the ions' part from the harmonic modes at Γ. One soft mode can dominate that part in a cell.", "known_error": "These weren't themselves checked against measurements. In 356 oxide cells both constants were a median 2% above those of a method in VASP, whose static constant erred by about 25% against measured oxides. That one was 1.6 to 1.8 times too high for five of nine films with much La or Zr, and only 0.4 to 0.6 of the four highest measured constants, those of Nb₂O₅, SrTa₂O₆, LaLuO₃ and a bismuth borate.", "electronic_dielectric_constant": 4.11, "static_dielectric_constant": 16.1, "mean_born_charges_e": {"Ga": 2.92, "In": 3.23, "O": -2.07, "Zn": 2.15}}, "run_times": ["r²SCAN+rVV10 relaxation, perturbation theory with a field and Allen–Feldman sums in our DFT code (100 atoms): 808 s on 16 vCPUs (AMD EPYC)."]}